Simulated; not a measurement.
{"formula": "BiScS3", "space_group": "P2_1/m", "property": "Bader charges", "method": {"name": "r²SCAN+rVV10, with Bader's analysis of the density", "program": "our DFT code", "known_error": "In our tests on over 100 crystals, our DFT code's and VASP's mean charges of an element differed by 0.01 e in the median, and by about 0.3 e at most, in perchlorates, where our DFT code's match a calculation with all the electrons."}, "notes": ["Sites are numbered by element in the order of the structure's list, and are given only where an element's atoms differ by 0.05 e or more.", "A Bader charge is not an oxidation state: in a salt it's usually smaller, and in an alloy it also counts how the atoms share the space.", "Our own script averages the atoms' charges, and gives any maximum of the density on a bond between two like atoms of a non-metal or metalloid to those atoms.", "The values leave out spin–orbit coupling.", "The remaining notes are on the crystal's structure and ground state.", "Without spin–orbit coupling, the gap in r²SCAN+rVV10 of a compound of Pb, Bi or Po can be far wider than the real one, as it is in PbTe and Bi₂Te₃.", "With spin–orbit coupling a gap in r²SCAN+rVV10 is usually too narrow, so it needn't be nearer the real one than the gap without."], "values": {"mean_charges_e": {"Bi": 1.35, "Sc": 1.88, "S": -1.08}, "charges_of_unlike_sites_e": {"S1": -1.19, "S2": -0.81, "S3": -1.23}, "mean_basin_volumes_Å3": {"Bi": 23.2, "Sc": 10.1, "S": 30.6}}, "structure": {"cell": {"a": 6.359, "b": 3.829, "c": 10.659, "beta": 104.26}, "sites": [["Bi", "2e", 0.1297, 0.25, 0.1606], ["Sc", "2e", 0.2619, 0.25, 0.5169], ["S", "2e", 0.5169, 0.25, 0.3563], ["S", "2e", 0.7254, 0.25, 0.9665], ["S", "2e", 0.9553, 0.25, 0.63]], "relaxed_in": "r²SCAN+rVV10", "starting_structure": "a calculated one from the Alexandria database"}, "ground_state": {"method": "r²SCAN+rVV10", "program": "our DFT code", "energy_above_hull_meV_per_atom": 50, "magnetic_order": "none"}, "run_times": {"this_property": ["Our DFT code, r²SCAN+rVV10 single point with Bader charges (10 atoms, 150 k-points): 28 s on 4 vCPUs (Intel Xeon)."]}}